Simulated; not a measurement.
{"material": "amorphous Al₇₅La₂₅ oxynitride with 11% N", "family": "amorphous high-κ oxides", "design": {"base": "Al", "second": "La", "second_percent": 25, "third": null, "third_percent": 0, "fourth": null, "fourth_percent": 0, "nitrogen": 11}, "nominal_atomic_percent": {"Al": 30.97, "La": 10.32, "N": 6.46, "O": 52.25}, "method": "The learned potential PET-MAD-S 1.6 cooled 6 melts of about 98 atoms (starting temperature 3300 to 4200 K) at 73 to 93 K/ps, with its pressure corrected to DFT's, to 45% of their starting temperature, and then to 300 K in a few ps. r²SCAN+rVV10 then relaxed each glass's atoms and volume at 0 K. Springs kept the hot anions from pairing. So fast a quench leaves more disorder than a real glass has, and the composition may really crystallise or unmix. VASP then calculated the cells in r²SCAN+rVV10 at one k-point, without spin. A cell counts as relaxed if no force is over 0.15 eV/Å. A learned potential proposes how the ions follow a strain or a field, and directions in which it slides are pinned. That can leave one cell's modulus a fifth too high. The moduli are Voigt's averages, an upper bound. Neighbours are counted within 1.32 times the cation's usual distance to its three nearest anions, and their means are over the cations. The mean bond length averages each kind of bond's median. The formation energy is from the elements' crystals and molecules, whose runs had their own cutoff and k-meshes, with no correction. ε∞ and the Born charges are plain r²SCAN's. The spectrum is VASP's r²SCAN+U, with a U of 3 eV on La's 4f shell, in Dudarev's form. It is of independent electrons on a 2×2×2 mesh, with the empty bands raised by HSE06's shift from r²SCAN+U's levels. Tauc's line is fitted where α is 30,000 to 200,000 per cm, and no gap is given where it ends well below the cells' lowest transitions. The index is at 633 nm, from ε∞ in a finite field, with that spectrum's dispersion.", "check_against_measurements": {"summary": "Against measurements on dense films and bulk glasses of oxides and oxynitrides, this method's mean error, and its root-mean-square error in a change, were: density 1% low and 5% (45 cases); Young's modulus 18% low and 21% (29 cases); index 1% high and 3% (34 cases); dielectric constant κ 3% low and 37% (76 cases); Tauc gap 13% low and 23% (31 cases, and 1 with no value). Over amorphous materials of all sorts, they were 1% high and 2% for 50 bond lengths, and 1% high and 13% for 53 coordination numbers. No formation energy or thermal conductivity was compared. Those cases had no U on La, so the Tauc gap and the index with it haven't been compared with measurements.", "properties": {"density": {"bar": "met", "least_change_taken_as_resolved": "12%"}, "Young's modulus": {"bar": "missed, with an error in a change of 21% (23% among films), against a bar of 11% and 64% for predicting no change", "least_change_taken_as_resolved": "26%"}, "refractive index": {"bar": "missed, with an error in a change of 4.1% among films, against a bar of 3.5% and 19% for predicting no change", "least_change_taken_as_resolved": "7%"}, "dielectric constant κ": {"bar": "missed, with an error in a change of 37% (45% among films), against a bar of 15% and 90% for predicting no change", "least_change_taken_as_resolved": "57%"}, "Tauc gap": {"bar": "missed, with an error in a change of 23%, against a bar of 9% and 39% for predicting no change", "least_change_taken_as_resolved": "26%"}, "mean bond length": {"bar": "missed, with an error in a change of 2.7% among films, against a bar of 2% and 22% for predicting no change", "least_change_taken_as_resolved": "4%"}, "mean coordination number": {"bar": "missed, with an error in a change of 13% (15% among films), against a bar of 10% and 69% for predicting no change", "least_change_taken_as_resolved": "17%"}}}, "density_g_per_cm3": {"mean": 4.179, "standard_error": 0.035, "cells": 6}, "youngs_modulus_gpa": {"mean": 125.942, "standard_error": 4.024, "cells": 6}, "refractive_index": {"mean": 1.846, "standard_error": 0.009, "cells": 4}, "static_dielectric_constant": {"mean": 13.018, "standard_error": 0.702, "cells": 4}, "tauc_gap_ev": {"mean": 4.954, "standard_error": 0.1, "cells": 4}, "mean_coordination": {"mean": 4.963, "standard_error": 0.052, "cells": 6}, "mean_bond_length_angstrom": {"mean": 2.061, "standard_error": 0.004, "cells": 6}, "formation_energy_ev_per_atom": {"mean": -3.146, "standard_error": 0.008, "cells": 6}, "reuss_lower_bound_on_youngs_modulus_gpa": 118.087, "neighbours": {"Al": {"N": {"number": 0.639, "median_distance_angstrom": 1.847}, "O": {"number": 3.601, "median_distance_angstrom": 1.79}}, "La": {"N": {"number": 0.607, "median_distance_angstrom": 2.64}, "O": {"number": 6.525, "median_distance_angstrom": 2.518}}, "N": {"Al": {"number": 3.079, "median_distance_angstrom": 1.847}, "La": {"number": 0.974, "median_distance_angstrom": 2.64}}, "O": {"Al": {"number": 2.133, "median_distance_angstrom": 1.79}, "La": {"number": 1.288, "median_distance_angstrom": 2.518}}}, "spectrum": {"note": "Near and below the gap it includes the defect states that so fast a quench leaves.", "photon_energy_ev": [4.0, 4.5, 5.0, 5.5, 6.0, 6.5, 7.0, 7.5, 8.0], "epsilon_2": [0.0, 0.012, 0.045, 0.178, 0.434, 0.783, 1.391, 2.05, 2.742]}, "notes_on_the_results": {"remarks": ["HSE06's highest filled and lowest empty levels at Γ, which may be a defect's, lie 4.65, 4.48, 4.45, 4.38 eV apart in the cells. It puts the six levels on each side of the gap 0.99 eV further apart, on average, than r²SCAN+U does.", "Tauc's line is fitted to the cells' mean r²SCAN+U spectrum of independent electrons, raised by that much, where α is 30,000 to 200,000 cm⁻¹. α first reaches 10,000 cm⁻¹ at 5.20 eV and 100,000 cm⁻¹ at 6.40 eV.", "The cells' own indices are 1.870, 1.843, 1.841, 1.829, and those cells' mean density is 4.196 g/cm³."]}, "run_times": ["melt and quench on the learned potential PET-MAD-S 1.6 (with VASP's single points, to correct its pressure), 6 runs (97 to 104 atoms): 4,636 to 6,565 s each on 4 vCPUs (AMD EPYC).", "r²SCAN+rVV10 relaxation in VASP, 6 runs (97 to 104 atoms): 419 to 1,112 s each on 16 vCPUs (AMD EPYC).", "r²SCAN response to a field in VASP, 4 runs (97 to 99 atoms): 1,559 to 2,172 s each on 16 vCPUs (AMD EPYC).", "r²SCAN+rVV10 force constants in VASP, 4 runs (97 to 99 atoms): 809 to 1,586 s each on 16 vCPUs (AMD EPYC).", "r²SCAN+rVV10 elastic constants in VASP, 6 runs (97 to 104 atoms): 802 to 1,456 s each on 16 vCPUs (AMD EPYC, Intel Xeon).", "HSE06 levels in VASP, 4 runs (97 to 99 atoms): 167 to 369 s each on 16 vCPUs (AMD EPYC).", "r²SCAN+U levels in VASP, 4 runs (97 to 99 atoms): 129 to 203 s each on 4 vCPUs (AMD EPYC, Intel Xeon).", "r²SCAN+U optical spectrum in VASP, 4 runs (97 to 99 atoms): 411 to 871 s each on 16 vCPUs (AMD EPYC)."]}